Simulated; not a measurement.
{"formula": "Mg30ZnAlO32", "space_group": "P4/mmm", "property": "Bader charges", "method": {"name": "r²SCAN, with Bader's analysis of the density", "program": "our DFT code", "known_error": "In our tests on over 100 crystals, our DFT code's and VASP's mean charges of an element differed by 0.01 e in the median, and by about 0.3 e at most, in perchlorates, where our DFT code's match a calculation with all the electrons."}, "notes": ["Sites are numbered by element in the order of the structure's list, and are given only where an element's atoms differ by 0.05 e or more.", "A Bader charge is not an oxidation state: in a salt it's usually smaller, and in an alloy it also counts how the atoms share the space.", "Our own script averages the atoms' charges, and gives any maximum of the density on a bond between two like atoms of a non-metal or metalloid to those atoms.", "Electrons between the atoms, as in an electride, count as an atom's unless the density has a maximum there."], "structure": {"cell": {"a": 8.428, "c": 8.449}, "sites": [["Mg", "1a", 0, 0, 0], ["Mg", "1b", 0, 0, 0.5], ["Mg", "2e", 0, 0.5, 0.5], ["Mg", "2f", 0, 0.5, 0], ["Mg", "4j", 0.2501, 0.2501, 0], ["Mg", "4k", 0.2495, 0.2495, 0.5], ["Mg", "8s", 0.25, 0, 0.2493], ["Mg", "8t", 0.25, 0.5, 0.2487], ["Zn", "1c", 0.5, 0.5, 0], ["Al", "1d", 0.5, 0.5, 0.5], ["O", "2g", 0, 0, 0.2515], ["O", "2h", 0.5, 0.5, 0.2789], ["O", "4i", 0, 0.5, 0.2544], ["O", "4l", 0.2486, 0, 0], ["O", "4m", 0.2515, 0, 0.5], ["O", "4n", 0.2401, 0.5, 0], ["O", "4o", 0.2613, 0.5, 0.5], ["O", "8r", 0.2504, 0.2504, 0.2507]], "relaxed_in": "r²SCAN", "starting_structure": "a calculated one from the Materials Project"}, "values": {"mean_charges_e": {"Mg": 1.74, "Zn": 0.93, "Al": 2.56, "O": -1.74}, "charges_of_unlike_sites_e": {"O1": -1.75, "O2": -1.73, "O3": -1.75, "O4": -1.75, "O5": -1.75, "O6": -1.7, "O7": -1.76, "O8": -1.75}, "mean_basin_volumes_Å3": {"Mg": 4.5, "Zn": 10.8, "Al": 3.3, "O": 14.1}}, "ground_state": {"method": "r²SCAN", "program": "our DFT code", "energy_above_hull_meV_per_atom": 58, "magnetic_order": "none"}, "notes_on_the_results": {"notes": ["The remaining notes are on the crystal's structure and ground state.", "The ground state's Fermi level lies about 0.7 eV above a gap of about 4.9 eV, with 1 electron between them for every 64 atoms, and about 0.2 eV below a gap of about 0.7 eV, with 1 hole between them for every 64 atoms."]}, "run_times": {"this_property": ["Our DFT code, r²SCAN single point with Bader charges (64 atoms, 360 k-points): 36 s on 16 vCPUs (AMD EPYC)."]}}